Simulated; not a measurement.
{"formula": "ZrTi2Pt4Sb4", "space_group": "I-42m", "property": "Bader charges", "method": {"name": "r²SCAN, with Bader's analysis of the density", "program": "our DFT code", "known_error": "In our tests on over 100 crystals, our DFT code's and VASP's mean charges of an element differed by 0.01 e in the median, and by about 0.3 e at most, in perchlorates, where our DFT code's match a calculation with all the electrons."}, "notes": ["Sites are numbered by element in the order of the structure's list, and are given only where an element's atoms differ by 0.05 e or more.", "A Bader charge is not an oxidation state: in a salt it's usually smaller, and in an alloy it also counts how the atoms share the space.", "Our own script averages the atoms' charges, and gives any maximum of the density on a bond between two like atoms of a non-metal or metalloid to those atoms.", "The values leave out spin–orbit coupling.", "The remaining notes are on the crystal's structure and ground state.", "With spin–orbit coupling a gap in r²SCAN is usually too narrow, so it needn't be nearer the real one than the gap without."], "caution": "The crystal's structure or ground state is in some doubt; see the notes after the results.", "structure": {"cell": {"a": 6.278, "c": 12.281}, "sites": [["Zr", "2a", 0, 0, 0], ["Ti", "4d", 0, 0.5, 0.25], ["Pt", "8i", 0.2372, 0.2372, 0.1345], ["Sb", "4c", 0, 0.5, 0], ["Sb", "4e", 0, 0, 0.266]], "relaxed_in": "r²SCAN", "starting_structure": "a calculated one from the Open Quantum Materials Database"}, "values": {"mean_charges_e": {"Zr": 1.76, "Ti": 1.56, "Pt": -1.42, "Sb": 0.2}, "charges_of_unlike_sites_e": {"Sb1": 0.04, "Sb2": 0.37}, "mean_basin_volumes_Å3": {"Zr": 14.1, "Ti": 10.9, "Pt": 26.0, "Sb": 25.5}}, "ground_state": {"method": "r²SCAN", "program": "our DFT code", "energy_above_hull_meV_per_atom": 11, "magnetic_order": "none"}, "notes_on_the_results": {"notes": ["The remaining notes are on the crystal's structure and ground state.", "Without spin–orbit coupling, a narrow gap in r²SCAN of a compound of Sb, Te, Hg or Tl can be too wide as well as too narrow."]}, "run_times": {"this_property": ["Our DFT code, r²SCAN single point with Bader charges (11 atoms, 147 k-points): 39 s on 4 vCPUs (AMD EPYC)."]}}